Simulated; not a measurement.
{"formula": "Mg(BH4)2", "space_group": "F222", "property": "effective masses", "method": {"name": "r²SCAN without spin–orbit coupling or phonons, as the bare bands' conductivity masses, averaged over each edge's carriers at 300 K", "program": "The DFT code and BoltzTraP2 26.3.1", "known_error": "We have no test on bands as narrow as its holes', whose masses depend strongly on the functional, and whose real carriers often hop as small polarons, while in our tests the electrons' masses of 12 semiconductors were 8% off HSE06's."}, "notes": ["A carrier's mass is the harmonic mean over directions.", "The distance to the next band is the least at one k-point, among the states within 0.1 eV of the edge.", "The remaining notes are on the crystal's structure and ground state.", "The gap in r²SCAN is typically 20 to 30% too narrow, by our tests."], "structure": {"cell": {"a": 9.923, "b": 11.491, "c": 11.601}, "sites": [["Mg", "4a", 0, 0, 0], ["Mg", "4c", 0.25, 0.25, 0.25], ["B", "16k", 0.1514, 0.1145, 0.1156], ["H", "16k", 0.0851, 0.177, 0.1795], ["H", "16k", 0.1234, 0.1424, 0.0172], ["H", "16k", 0.1247, 0.0143, 0.141], ["H", "16k", 0.2269, 0.1245, 0.3753]], "relaxed_in": "r²SCAN", "starting_structure": "a calculated one from the Open Quantum Materials Database"}, "values": {"electron_mass_mₑ": 0.79, "electron_masses_by_direction_mₑ": {"along c": 0.78, "along b": 0.78, "along a": 0.83}, "electron_density_of_states_mass_mₑ": 0.79, "effective_density_of_conduction_states_at_300_K_per_cm3": 1.7e+19, "conduction_bottom_at": "Γ", "distance_to_the_next_conduction_band_eV": 0.4, "hole_mass_mₑ": 6.5, "hole_masses_by_direction_mₑ": {"along a": 4.9, "along b": 6.6, "along c": 9.4}, "hole_density_of_states_mass_mₑ": 6.4, "effective_density_of_valence_states_at_300_K_per_cm3": 4.1e+20, "valence_top_at": "Γ", "distance_to_the_next_valence_band_eV": 0.16}, "ground_state": {"method": "r²SCAN", "program": "dft", "energy_above_hull_meV_per_atom": 0, "magnetic_order": "none"}, "notes_on_the_results": {"notes": ["The remaining notes are on the crystal's structure and ground state.", "The crystal's structure is within 0.1 Å of space group I-4m2."]}, "run_times": {"this_property": ["r²SCAN single point with band energies, 5 runs (22 atoms, 3×3×3 k-mesh): from 8 s (bands at 73 k-points) to 64 s (bands at 320 k-points) on 16 vCPUs, summing to 1.7 min.", "BoltzTraP2, band interpolation and Boltzmann transport (22 atoms, 7 bands, 309 irreducible k-points): 4 s on 4 vCPUs (AMD EPYC).", "Together these used 28 vCPU-minutes."]}}